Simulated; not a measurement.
{"formula": "Ni7GeSi2", "space_group": "I4/mmm", "property": "band gap", "method": {"name": "HSE06, without phonons or spin–orbit coupling", "program": "dft", "known_error": "In our tests HSE06 closed several narrow gaps, of up to 0.3 eV, and an optical one of 0.75 eV. A zero can also be false where the real crystal has a lower symmetry."}, "values": {"band_gap_eV": 0.0}, "structure": {"cell": {"a": 3.647, "c": 17.551}, "sites": [["Ni", "2a", 0, 0, 0], ["Ni", "4d", 0, 0.5, 0.25], ["Ni", "8g", 0, 0.5, 0.0965], ["Ge", "2b", 0, 0, 0.5], ["Si", "4e", 0, 0, 0.1721]], "relaxed_in": "r²SCAN", "starting_structure": "a calculated one from the Alexandria database"}, "ground_state": {"method": "r²SCAN", "program": "dft", "energy_above_hull_meV_per_atom": 83, "band_gap_eV": 0.0, "magnetic_order": "none"}, "run_times": {"this_property": ["HSE06 single point with band energies (10 atoms, 144 k-points, bands at 10 k-points): 25 s on 16 vCPUs (AMD EPYC)."]}}